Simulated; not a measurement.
{"formula": "CuSeO4", "space_group": "Pnma", "property": "lattice thermal conductivity", "of": {"temperature_K": 600}, "method": {"name": "the phonons' Boltzmann equation with three-phonon, four-phonon and isotope scattering but none by spins, and wave-like tunnelling between branches, on forces from r²SCAN", "program": "The DFT code, phono3py 4.13 and FourPhonon 1.3, with our own scripts for the force constants", "known_error": "In our test of r²SCAN near 300 K on 7 crystals with such strongly damped phonons, it was typically a factor of 1.4 from the measured value, and mostly too low. None of those was a metal or a magnet, or held hydrogen."}, "notes": ["The crystal is taken as perfectly ordered, and any mixing of its elements on one kind of site, as in a solid solution, would usually lower the conductivity, and greatly if their masses differ widely.", "The conductivity is a mean over directions, for the perfect lattice as it is at 0 K, whether or not that survives to this temperature.", "The force constants were fitted to the forces in 58 randomly displaced supercells, with Born charges found by perturbation theory with PBEsol+U, on the crystal as relaxed in that, with a U of 7 eV on Cu.", "The forces are those of the antiferromagnetic state that was calculated, at 0 K. Heat that the spins carry is left out, and so is their scattering of phonons. That scattering would lower the lattice's part, above all where the spins are disordered. In our test at 300 K, MnF₂, MnO and MnTe, and NiO and Fe₂O₃ with a U, came out at 0.7 to 1.4 times their measured conductivities, but Cr₂O₃ at 3.4 times.", "The strongest bonds set the cubic forces' share, which says little of a loosely held atom.", "The carriers' medians are weighted by the heat that each mode carries, and that of the free path needn't be the product of the other two. These medians follow whichever modes still carry the heat, so more scattering can raise them.", "Branches are counted from the lowest at each wavevector.", "The phonons' mesh has 315 wavevectors, and a listed mode's share of the heat is that of all its equivalent wavevectors together. The modes nearest Γ also stand for the longer waves that the mesh misses, so their shares, and those of the lowest frequencies, depend on the mesh. The four-phonon rates are sampled at random, so the lifetime and share of a mode that is scattered mostly that way can be far off.", "Tunnelling between branches is in the conductivity, and is left out of the shares of the heat and of the medians.", "The grains' walls are taken to scatter every phonon. The values by axis within one grain have the bulk crystal's tunnelling.", "An element's sites are numbered in the order in which the structure lists them.", "The heat capacity and the diffusivity too are the vibrations' alone.", "Wavevectors q are in the reciprocal axes of the conventional cell.", "The remaining notes are on the crystal's structure and ground state.", "r²SCAN can choose the wrong magnetic order, or give one to a crystal that really has none."], "caution": "Some of these results are doubtful; see the notes after them.", "values": {"conductivity_W_per_m_K": 1.5, "conductivity_by_axis_W_per_m_K": {"a": 1.7, "b": 1.5, "c": 1.3}, "isotopically_pure_conductivity_W_per_m_K": 1.5, "conductivity_in_100_nm_grains_W_per_m_K": 1.4, "conductivity_by_axis_within_one_100_nm_grain_W_per_m_K": {"a": 1.5, "b": 1.4, "c": 1.2}, "frequency_below_which_heat_is_carried_in_100_nm_grains_cm-1": {"50%": 62, "90%": 261}, "percent_of_heat_by_the_lowest_three_branches_in_100_nm_grains": 56, "lattice_thermal_diffusivity_mm2_per_s": 0.49, "isochoric_heat_capacity_MJ_per_m3_K": 3.04, "heat_carriers": {"median_free_path_nm": 4.8, "median_speed_km_per_s": 2.4, "median_lifetime_ps": 1.9, "percent_of_heat_capacity_that_carries_half_the_heat": 1.1}, "frequency_below_which_heat_is_carried_cm-1": {"50%": 57, "90%": 244}, "percent_of_heat_by_frequency_cm-1": {"0 to 50": 41, "50 to 100": 31, "100 to 150": 9, "150 to 200": 5, "200 to 250": 4, "250 to 300": 2, "300 to 350": 1, "350 to 400": 1, "400 to 450": 1, "over 450": 5}, "percent_of_heat_by_branch": {"1": 21, "2": 22, "3": 18, "4": 5, "5": 2, "6": 2, "7 to 72": 31}, "modes_that_carry_the_most_heat": [{"branch": 3, "at": "q = (1/5, 0, 0)", "equivalent_wavevectors": 2, "frequency_cm-1": 43, "speed_km_per_s": 5.5, "lifetime_ps": 8.1, "percent_of_heat": 4.3}, {"branch": 2, "at": "q = (0, 0, 1/9)", "equivalent_wavevectors": 2, "frequency_cm-1": 21, "speed_km_per_s": 2.8, "lifetime_ps": 21, "percent_of_heat": 2.7}, {"branch": 2, "at": "q = (1/5, 0, 0)", "equivalent_wavevectors": 2, "frequency_cm-1": 21, "speed_km_per_s": 2.6, "lifetime_ps": 21, "percent_of_heat": 2.5}, {"branch": 3, "at": "q = (1/5, 0, 1/9)", "equivalent_wavevectors": 4, "frequency_cm-1": 54, "speed_km_per_s": 4.7, "lifetime_ps": 3.8, "percent_of_heat": 2.5}, {"branch": 3, "at": "q = (0, 0, 1/9)", "equivalent_wavevectors": 2, "frequency_cm-1": 31, "speed_km_per_s": 4.2, "lifetime_ps": 8.2, "percent_of_heat": 2.4}, {"branch": 1, "at": "q = (0, 1/7, 1/9)", "equivalent_wavevectors": 4, "frequency_cm-1": 25, "speed_km_per_s": 2.4, "lifetime_ps": 13, "percent_of_heat": 2.2}, {"branch": 1, "at": "q = (1/5, 1/7, 0)", "equivalent_wavevectors": 4, "frequency_cm-1": 28, "speed_km_per_s": 2.7, "lifetime_ps": 10, "percent_of_heat": 2.1}, {"branch": 2, "at": "q = (1/5, 0, 1/9)", "equivalent_wavevectors": 4, "frequency_cm-1": 26, "speed_km_per_s": 2.5, "lifetime_ps": 11, "percent_of_heat": 2.1}], "heat_capacity_weighted_anharmonic_linewidth_percent_of_frequency": 7.5, "that_linewidth_without_four_phonon_scattering_percent": 5.0, "cubic_forces_at_classical_thermal_displacements_percent_of_harmonic": 24, "four_phonon_percent_of_heat_carrying_phonons_scattering": 25, "tunnelling_percent_of_conductivity": 34}, "structure": {"cell": {"a": 8.811, "b": 6.752, "c": 5.002}, "sites": [["Cu", "4a", 0, 0, 0], ["Se", "4c", 0.1848, 0.25, 0.4473], ["O", "4c", 0.1267, 0.25, 0.7553], ["O", "4c", 0.3773, 0.25, 0.4209], ["O", "8d", 0.1323, 0.0444, 0.2959]], "relaxed_in": "r²SCAN", "starting_structure": "a calculated one from the Materials Project"}, "ground_state": {"method": "r²SCAN", "program": "dft", "energy_above_hull_meV_per_atom": 0, "magnetic_order": "antiferromagnetic"}, "notes_on_the_results": {"notes": ["The conductivity would be 29% higher without four-phonon scattering, and unchanged in the relaxation-time approximation.", "Our own correction for the longest sound waves, which phono3py's mesh samples poorly, gives 9% of the conductivity.", "Tunnelling isn't calculated again for the mean values without four-phonon scattering, with one isotope of each element and in grains, but is held at 0.51 W/(m K).", "By the fitted force constants, the lowest optical mode at Γ is 63 cm⁻¹, moving the atoms mostly along c, with 35% of its kinetic energy on Cu, 35% on O (22% on O3 and 12% on O1) and 30% on Se; and the lowest mode of the waves that double the cell, at q = (1/2, 0, 0), is 45 cm⁻¹, moving the atoms mostly along b, with 38% of its kinetic energy on Se, 31% on O (16% on O3) and 31% on Cu.", "At 600 K its phonons are strongly damped. Heat then also shifts their frequencies, which is left out, and can change the value by a third or more.", "A separate calculation of its harmonic spectrum, by frozen waves, found no imaginary mode at its own wavevectors.", "The remaining notes are on the crystal's structure and ground state.", "Without a U, the gap in r²SCAN of a compound with moments on an open d shell can be several times too narrow."]}, "run_times": {"this_property": ["Drawing of randomly displaced supercells: 2 s on 4 vCPUs (Intel Xeon).", "r²SCAN single point, 62 runs (spin-polarised): from 28 s (96 atoms, 4 k-points) to 2.6 min (120 atoms, 12 k-points) on 16 vCPUs (AMD EPYC), summing to 66 min.", "PBEsol+U single point, 4 runs (24 atoms, spin-polarised): from 18 s to 28 s (both of those: 36 k-points) on 4 vCPUs (AMD EPYC), summing to 83 s.", "PBEsol+U single point (24 atoms, 120 k-points, spin-polarised): 21 s on 16 vCPUs (AMD EPYC).", "PBEsol+U search for the lowest filling of the orbitals, 2 runs (24 atoms, 12 k-points, spin-polarised, light settings): 13 to 63 s each on 4 vCPUs (AMD EPYC).", "PBEsol+U relaxation (24 atoms, 36 k-points, spin-polarised, 6 steps): 17 s on 16 vCPUs (AMD EPYC).", "PBEsol+U single point with band energies, 3 runs (24 atoms, 120 k-points, spin-polarised): from 21 s (bands at 34 k-points) to 31 s (bands at 84 k-points) on 16 vCPUs (AMD EPYC), summing to 80 s.", "PBEsol+U DFPT permittivity and Born charges with their ground state (24 atoms, 48 k-points, 192-point k-mesh for the field's response in a reduced basis, spin-polarised): 5.5 min on 16 vCPUs (AMD EPYC).", "phono3py and FourPhonon, phonon Boltzmann transport with three-phonon scattering and randomly sampled four-phonon processes, after a fit of force constants to given forces (24 atoms, 315 three-phonon q-points): 7.0 min on 16 vCPUs (AMD EPYC).", "Together these used 22 vCPU-hours."]}}